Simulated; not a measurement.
{"formula": "K2Pt(IO3)6", "space_group": "R-3", "property": "refractive index and optical absorption", "method": {"name": "r²SCAN by independent particles, moved to HSE06's gap, without excitons, local fields, phonons or spin–orbit coupling", "program": "dft", "known_error": "In our tests on 54 crystals with direct gaps over 1.2 eV, it missed the refractive index measured below the gap by 3% on average, while Abbe numbers were about a quarter too high, and absorption near the edge was often only half the measured."}, "notes": ["If p, d or f levels of Pt and I form a band edge, spin–orbit coupling mixes them, which can brighten a weak or forbidden transition, though not one that parity forbids.", "If this gap lies between the filled and the empty d levels of Pt, excitations within that shell can absorb light far below it.", "The onsets share the error of HSE06's gap. We have no test on such crystals, and in our tests on nine compounds of Pd, Pt or Ir without moments, none an oxide, fluoride or chloride, HSE06 missed the measured gap by 0.3 eV on average, either way.", "Coordinates of k are in the reciprocal axes of the conventional cell.", "The remaining notes are on the crystal's structure and ground state.", "In our tests on compounds of Rh, Ir, Pd, Pt or Au with oxygen or a halogen, the gap in r²SCAN was typically 30 to 50% narrower than HSE06's, which may itself be too wide.", "With spin–orbit coupling a gap in r²SCAN is usually too narrow, so it needn't be nearer the real one than the gap without."], "values": {"refractive_index_at_long_wavelengths": 2.07, "electronic_permittivity": 4.29, "refractive_index_at_589_nm": 2.14, "refractive_index_at_589_nm_by_polarisation": {"across c": 2.12, "along c": 2.17}, "birefringence_at_long_wavelengths": 0.049, "birefringence_at_589_nm": 0.047, "abbe_number": 22, "onset_of_direct_absorption_at_1_per_μm_eV": 4.15, "onset_above_band_gap_eV": 0.08, "onset_of_direct_absorption_at_10_per_μm_eV": 4.58, "direct_absorption_at_589_nm_per_μm": 0, "efficiency_of_an_ideal_solar_cell_0.5_μm_thick_by_direct_absorption_percent": 0.0}, "structure": {"cell": {"a": 11.241, "c": 11.403}, "sites": [["K", "6c", 0, 0, 0.3247], ["Pt", "3a", 0, 0, 0], ["I", "18f", 0.0182, 0.4093, 0.7749], ["O", "18f", 0.0536, 0.5716, 0.3607], ["O", "18f", 0.0744, 0.9121, 0.108], ["O", "18f", 0.0672, 0.5399, 0.119]], "relaxed_in": "r²SCAN", "starting_structure": "a calculated one from the Materials Cloud three-dimensional crystals database, as copied in the data set Massive Atomic Diversity"}, "ground_state": {"method": "r²SCAN", "program": "dft", "energy_above_hull_meV_per_atom": 0, "magnetic_order": "none"}, "notes_on_the_results": {"notes": ["Every transition is moved up by 1.14 eV, which makes the least direct gap 4.08 eV, as in HSE06. That is also its band gap, to within 0.02 eV.", "The transition across r²SCAN's least direct gap, at the zone-boundary point k = (0.5, 0, 0.5), is forbidden or nearly so: its Kane energy 2|p|²/m is under 0.01 eV. The first transition at that point whose mean Kane energy is 1 eV or more lies 1.36 eV higher.", "The polarisations' onsets lie close together: their spread, from where one reaches 1 per μm to where all do, is 0.04 eV.", "Up to 11 eV, the mean ε₂, smoothed by 0.1 eV, has a peak of 6.3 at 5.9 eV.", "Spin–orbit coupling, which is left out, narrows the band gap by 0.13 eV, but hardly changes the least direct one."]}, "run_times": {"this_property": ["HSE06 single point with band energies (27 atoms, 3×3×3 k-mesh, bands at 5 k-points): 66 s on 16 vCPUs (AMD EPYC).", "r²SCAN single point with independent-particle optics, 2 runs (27 atoms, 54 k-points): 37 s (1 k-point for the optics, 49 empty bands) and 18 min (92 empty bands, k·p interpolation between the k-points) on 4 vCPUs (AMD EPYC).", "Together these used 90 vCPU-minutes."]}}